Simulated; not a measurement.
{"formula": "La2Cu3InAl4", "space_group": "P-4m2", "property": "plasma frequency and Fermi velocity", "method": {"name": "r²SCAN", "program": "The DFT code and BoltzTraP2 26.3.1", "known_error": "In our tests on 28 metals, its plasma frequencies missed the measured ones by 13% in the median and were mostly too high, most of all in the magnets Fe and FeSn, at 1.7 and 2.6 times the measured."}, "notes": ["BoltzTraP2 interpolated the bands from 252 irreducible k-points. The sums over the Fermi surface are at 300 K, without spin–orbit coupling. The plasma frequency is Drude's, unscreened. All electrons are taken to have one mean free path λ, which isn't calculated. Correlations that make electrons heavier are left out."], "structure": {"cell": {"a": 4.318, "c": 10.612}, "sites": [["La", "2g", 0, 0.5, 0.2598], ["Cu", "1a", 0, 0, 0], ["Cu", "2g", 0, 0.5, 0.6206], ["In", "1b", 0.5, 0.5, 0], ["Al", "1c", 0.5, 0.5, 0.5], ["Al", "1d", 0, 0, 0.5], ["Al", "2g", 0, 0.5, 0.8494]], "relaxed_in": "r²SCAN", "starting_structure": "a calculated one from the Alexandria database"}, "values": {"plasma_frequency_eV": 4.47, "rms_fermi_velocity_1e5_m_per_s": 6.21, "resistivity_times_mean_free_path_1e-16_ohm_m2": 16.0, "lowest_plasma_frequency_eV": 3.3, "highest_plasma_frequency_eV": 4.96, "resistivity_times_mean_free_path_along_best_axis_1e-16_ohm_m2": 13.1, "resistivity_times_mean_free_path_along_worst_axis_1e-16_ohm_m2": 28.6}, "ground_state": {"method": "r²SCAN", "program": "dft", "energy_above_hull_meV_per_atom": 65, "magnetic_order": "none"}, "notes_on_the_results": {"notes": ["The plasma frequency is 4.96 eV in the ab plane and 3.30 along c, with a root mean square of 4.47. On their own k-mesh, these sums have 0.39 states per eV and atom at the Fermi level.", "The resistivity times λ is 13.1 × 10⁻¹⁶ Ω m² in the ab plane and 28.6 along c, with a harmonic mean of 16.0."]}, "run_times": {"this_property": ["r²SCAN single point with band energies (10 atoms, 256 k-points, bands at 50 k-points): 28 s on 4 vCPUs (AMD EPYC).", "r²SCAN single point with band energies, 4 runs (10 atoms, 256 k-points): from 14 s (bands at 115 k-points) to 24 s (bands at 320 k-points) on 16 vCPUs (AMD EPYC), summing to 74 s.", "BoltzTraP2, band interpolation and Boltzmann transport, 3 runs (10 atoms, 5 bands): from 5 s (50 irreducible k-points) to 6 s (252 irreducible k-points) on 4 vCPUs (AMD EPYC), summing to 16 s.", "Together these used 23 vCPU-minutes."]}}